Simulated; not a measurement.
{"formula": "TlNiGaO4", "space_group": "Imma", "property": "magnetic ground state among collinear orders", "method": {"name": "r²SCAN+U (U = 2.4 eV on Ni)", "program": "dft", "known_error": "On oxides and halides with a U in our tests, it told rightly whether a magnet has a net moment or is an antiferromagnet in 158 of 184, missed measured ordered moments by 0.3 μB on average, and gave an order to 10 of 11 that really have none. Its competing phases and elements may have used any of our builds. Put on one zero, their energies agreed within 0.13 meV per atom in nine of ten, but about one magnetic run in fifty ended in another state."}, "notes": ["The moments are spins alone, and a site's is that within a sphere whose radius is about 0.4 of its atom's shortest bond.", "A label such as O1 counts that element's sites, in the structure's order.", "The values with spin–orbit coupling rest on a further run, with no atom moved and the spins started along c. All the others leave it out.", "In our tests on oxides of divalent Mn or Ni, the gap in r²SCAN with a U was mostly too narrow, by up to 1.8 eV."], "caution": "Some of these results are doubtful; see the notes after them.", "structure": {"cell": {"a": 6.147, "b": 6.23, "c": 8.635}, "sites": [["Tl", "4a", 0, 0, 0], ["Ni", "4c", 0.25, 0.25, 0.25], ["Ga", "4e", 0, 0.25, 0.6254], ["O", "8h", 0, 0.0081, 0.2581], ["O", "8i", 0.2385, 0.25, 0.4899]], "relaxed_in": "r²SCAN+U (U = 2.4 eV on Ni)", "starting_structure": "a calculated one from the Alexandria database"}, "values": {"magnetic_order": "antiferromagnetic", "kind_of_order_is_decided_in_this_method": true, "net_moment_μB_per_formula_unit": 0.0, "site_moments_μB": {"Ni": [1.7, -1.7], "O1": [0.07, -0.07], "O2": [0.03, -0.03]}, "with_spin_orbit": {"sizes_of_spin_moments_μB": {"Ni": 1.7}}, "without_it_on_the_same_k_points": {"sizes_of_spin_moments_μB": {"Ni": 1.7}}, "list_of_orders": [{"order": "the ground state's order (spins opposed in none of the Ni–Ni pairs at 3.07 Å, all at 5.32 Å and none at 6.23 Å)", "energy_meV_per_magnetic_atom": -5.4}, {"order": "spins opposed in none of the Ni–Ni pairs at 3.07 Å, half at 5.32 Å and all at 6.23 Å", "energy_meV_per_magnetic_atom": -4.3}, {"order": "spins opposed in half of the Ni–Ni pairs at 3.07 Å, half at 5.32 Å and all at 6.23 Å", "energy_meV_per_magnetic_atom": -3.7}, {"order": "spins opposed in half of the Ni–Ni pairs at 3.07 Å, half at 5.32 Å and none at 6.23 Å", "energy_meV_per_magnetic_atom": -3.5}, {"order": "spins opposed in all of the Ni–Ni pairs at 3.07 Å, none at 5.32 Å and none at 6.23 Å", "energy_meV_per_magnetic_atom": -2.9}, {"order": "parallel spins", "energy_meV_per_magnetic_atom": 0}]}, "ground_state": {"method": "r²SCAN+U", "program": "dft", "energy_above_hull_meV_per_atom": 103}, "notes_on_the_results": {"notes": ["By their coarse meshes of k-points, the list's energies can be several meV off.", "Spins are parallel out to 3.07 Å, and opposed in all of the Ni–Ni pairs at 5.32 Å and in 4/5 at 6.15 Å. The spins form alternating (001) layers, 4.3 Å apart.", "This is the lowest state found from ten collinear starts. The list's distances and energies, per Ni, are from rougher runs with fewer k-points, on the structure relaxed from parallel spins. With the full k-points, and relaxed only where that promised a gain, this state lies 5.4 meV per Ni below parallel spins. Relaxing this order promised next to no gain, so its structure is the one to which the parallel start relaxed. The list leaves out further states, from −1.3 up."]}}